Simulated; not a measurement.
{"formula": "Ba2Mo2F11", "space_group": "P3_2", "property": "effective masses", "method": {"name": "r²SCAN+U without spin–orbit coupling or phonons, as the bare bands' conductivity masses, averaged over each edge's carriers at 300 K", "program": "The DFT code and BoltzTraP2 26.3.1"}, "notes": ["A carrier's mass is the harmonic mean over directions.", "The distance to the next band is the least at one k-point, among the states within 0.1 eV of the edge.", "A density-of-states mass is that of one band with both spins which would hold as many carriers.", "The moments are held in their order, which a real crystal may have lost at 300 K. Another order, even of nearly the same energy, can halve or double a heavy mass.", "Values are capped at 50 mₑ. A heavier mass is only rough, and the interpolation's noise can make it far too light.", "These masses can depend strongly on the U, and with the same U two codes differed by a quarter in one of our tests. Real carriers in such a crystal may hop as small polarons, which are left out.", "The remaining notes are on the crystal's structure and ground state.", "The gap in r²SCAN+U may be too narrow, but a U on Mo or W can also open a gap in a crystal that is really a metal.", "r²SCAN+U can choose the wrong magnetic order, or give one to a crystal that really has none."], "caution": "Some of these results are doubtful; see the notes after them.", "values": {"electron_mass_mₑ": "over 50", "electron_masses_by_direction_mₑ": {"in the ab plane": "over 50", "along c": "over 50"}, "electron_density_of_states_mass_mₑ": 18, "effective_density_of_conduction_states_at_300_K_per_cm3": 1.9e+21, "conduction_bottom_at": "L", "distance_to_the_next_conduction_band_of_its_spin_eV": 0.0, "distance_to_the_conduction_bottom_of_the_other_spin_eV": 1.1, "hole_mass_mₑ": "over 50", "hole_masses_by_direction_mₑ": {"in the ab plane": "over 50", "along c": "over 50"}, "hole_density_of_states_mass_mₑ": 16, "effective_density_of_valence_states_at_300_K_per_cm3": 1.5e+21, "valence_top_at": "A", "distance_to_the_next_valence_band_of_its_spin_eV": 0.0, "distance_to_the_valence_top_of_the_other_spin_eV": 1.82}, "structure": {"cell": {"a": 7.46, "c": 15.318}, "sites": [["Ba", "3a", 0.208, 0.2305, 0], ["Ba", "3a", 0.1409, 0.6434, 0.8142], ["Mo", "3a", 0.0514, 0.2731, 0.2346], ["Mo", "3a", 0.4895, 0.3065, 0.7493], ["F", "3a", 0.0206, 0.3403, 0.9045], ["F", "3a", -0.0169, 0.3877, 0.4118], ["F", "3a", 0.0934, 0.7462, 0.0698], ["F", "3a", 0.0764, 0.115, 0.5369], ["F", "3a", 0.2188, 0.5812, 0.269], ["F", "3a", 0.0385, 0.6979, 0.4989], ["F", "3a", 0.1447, 0.1904, 0.3441], ["F", "3a", 0.4734, 0.2818, 0.8743], ["F", "3a", 0.3781, 0.0222, 0.4425], ["F", "3a", 0.4374, 0.2572, 0.6174], ["F", "3a", 0.5932, 0.2301, 0.0609]], "relaxed_in": "r²SCAN+U (U = 2.7 eV on Mo)", "starting_structure": "a calculated one from the Materials Project"}, "ground_state": {"method": "r²SCAN+U", "program": "dft", "energy_above_hull_meV_per_atom": 105, "magnetic_order": "ferromagnetic", "kind_of_order_is_decided_in_this_method": false}, "notes_on_the_results": {"notes": ["Electrons, whose edge lies at L: 190 mₑ in the ab plane and 270 along c, with a harmonic mean of 210. Their density-of-states mass, that of one band with both spins which would hold as many carriers as all their valleys do, is 17.8 mₑ. At the edge's own wavevector, the next band of its spin lies 0.02 eV higher. Among the states within 0.1 eV of the edge, that vertical distance falls to zero. The other spin's edge lies about 1.10 eV higher.", "Holes, whose edge lies at A: 280 mₑ in the ab plane and 130 along c, with a harmonic mean of 200. Their density-of-states mass, that of one band with both spins which would hold as many carriers as all their valleys do, is 15.5 mₑ. At the edge's own wavevector, the next band of its spin lies 0.03 eV lower. Among the states within 0.1 eV of the edge, that vertical distance falls to zero. The other spin's edge lies about 1.82 eV lower.", "The remaining notes are on the crystal's structure and ground state.", "The crystal's relaxation moved far from the starting structure.", "Another structure of this formula, one from the Materials Project in space group P3_2 too but with its atoms arranged differently, lies 29 meV per atom below the crystal.", "The magnetic order is undecided, since the lowest states are too close to rank with confidence."], "on_the_method": {"known_error": "We have no test on magnets or on bands as narrow as its electrons' and holes', whose masses depend strongly on the functional and the U, and whose real carriers often hop as small polarons."}}, "run_times": {"this_property": ["r²SCAN+U single point with band energies, 4 runs (45 atoms, 72 k-points, spin-polarised): from 76 s (bands at 14 k-points) to 22 min (bands at 320 k-points) on 16 vCPUs, summing to 37 min.", "BoltzTraP2, band interpolation and Boltzmann transport (45 atoms, 12 bands, 14 irreducible k-points): 4 s on 4 vCPUs (AMD EPYC).", "Together these used 10 vCPU-hours."]}}